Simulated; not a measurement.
{"formula": "C14H10BrNS", "space_group": "P-1", "property": "spin–orbit splittings at the band edges", "method": {"name": "r²SCAN with spin–orbit coupling", "program": "dft", "known_error": "In our tests on 11 semiconductors with no atom heavier than tellurium, r²SCAN's split-off energies were typically 5% under the measured ones (in Carrier and Wei, arXiv:cond-mat/0403409), while its gaps are usually too narrow, and its spin splittings have had only one test against measurement (Sakano et al., arXiv:1205.3005)."}, "notes": ["The bands, and so the gap, were made self-consistent with spin–orbit coupling, with no atom moved.", "The crystal has an inversion, which with time reversal keeps every level twofold, so no band's spins are split.", "Coordinates of k are in the reciprocal axes of the conventional cell.", "The remaining notes are on the crystal's structure and ground state.", "In a crystal of molecules, the gap in r²SCAN+rVV10 was typically 35 to 45% narrower than by G₀W₀ in our tests."], "values": {"r²SCAN_gap_without_the_coupling_eV": 3.5, "r²SCAN_gap_with_the_coupling_eV": 3.5, "valence_top_at": "zone-boundary point k = (0, 0, 0.5)", "conduction_bottom_at": "near k = (0.06, 0.06, 0.21)", "valence_spin_splitting_meV": 0, "valence_spin_splitting_coefficient_α_eV_Å": 0, "conduction_spin_splitting_meV": 0, "conduction_spin_splitting_coefficient_α_eV_Å": 0}, "structure": {"cell": {"a": 6.589, "b": 9.152, "c": 9.743, "alpha": 82.27, "beta": 84.64, "gamma": 89.63}, "sites": [["C", "2i", 0.009, 0.1232, 0.2388], ["C", "2i", 0.0092, 0.2136, 0.4578], ["C", "2i", 0.1127, 0.1886, 0.3324], ["C", "2i", 0.1949, 0.8242, 0.5097], ["C", "2i", 0.196, 0.9156, 0.7319], ["C", "2i", 0.2757, 0.4082, 0.9311], ["C", "2i", 0.2857, 0.5141, 0.8147], ["C", "2i", 0.2964, 0.8876, 0.606], ["C", "2i", 0.3094, 0.9806, 0.8375], ["C", "2i", 0.3724, 0.8616, 0.9458], ["C", "2i", 0.3707, 0.5593, 0.2599], ["C", "2i", 0.3814, 0.6662, 0.1435], ["C", "2i", 0.4427, 0.3158, 0.9524], ["C", "2i", 0.4604, 0.5295, 0.7201], ["H", "2i", 0.0927, 0.1044, 0.1416], ["H", "2i", 0.142, 0.3952, 1.0056], ["H", "2i", 0.1573, 0.5863, 0.7957], ["H", "2i", 0.2136, 0.061, 0.886], ["H", "2i", 0.2709, 0.2202, 0.3053], ["H", "2i", 0.2744, 0.8036, 0.4117], ["H", "2i", 0.2355, 0.5453, 0.3329], ["H", "2i", 0.4473, 0.0377, 0.7871], ["H", "2i", 0.4572, 0.9144, 0.583], ["H", "2i", 0.4641, 0.612, 0.6292], ["N", "2i", 0.4534, 0.2045, 0.0618], ["S", "2i", 0.2018, 0.7948, 0.0891], ["Br", "2i", 0.151, 0.3047, 0.5856]], "relaxed_in": "r²SCAN+rVV10", "starting_structure": "a measured one from the Crystallography Open Database"}, "ground_state": {"method": "r²SCAN+rVV10", "program": "dft", "energy_above_hull_meV_per_atom": 225, "magnetic_order": "none"}, "notes_on_the_results": {"notes": ["Without the coupling, neither edge is a threefold level that lies clear of the other bands, so no split-off energy is given."]}, "run_times": {"this_property": ["r²SCAN single point, 2 runs (54 atoms): 7 s (18 k-points) and 21 s (72 k-points) on 16 vCPUs (AMD EPYC).", "r²SCAN single point with band energies, 3 runs (54 atoms, 18 k-points): from 13 s (bands at 45 k-points) to 26 s (bands at 110 k-points) on 16 vCPUs (AMD EPYC), summing to 52 s.", "r²SCAN+SOC single point with band energies (54 atoms, 18 k-points, with a search for the band edges over many further k-points): 34 s on 16 vCPUs (AMD EPYC).", "Together these used 30 vCPU-minutes."]}}